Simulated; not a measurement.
{"property": "core-level binding energies and their shifts (XPS)", "surface": "hydroxylated α-Al₂O₃(0001), with 15.3 bridging OH per nm²", "species": "Al(OiPr)3 (triisopropoxoaluminium), adsorbed whole. Its Al is bonded to 1 O of the surface. It accepts 4 hydrogen bonds.", "structure_from": "r²SCAN+rVV10 in our DFT code relaxed it, after a search with a learned potential. It's the lowest structure found in which the adsorbate stays whole, and its reactions, which may lead lower, weren't searched for. In that functional it lies at -3.01 eV from the clean slab and the free adsorbate.", "series": ["Core levels after adsorption of compounds of Al on hydroxylated α-Al₂O₃(0001), with 15.3 bridging OH per nm², changing the ligands", "Core levels after adsorption of Al(OiPr)3 on the metals, nitrides and oxides that meet in selective deposition, changing the surface"], "slab": "The slab was cut from the bulk crystal, with 4 Al–O₃–Al layers, of which the lowest is held. Each outer Al was replaced by three H. Its back is bare and relaxed. Here its cell has 50 Al, 87 O, 42 H and 9 C in all, on 1.37 nm², which makes 0.73 of the added species per nm².", "definition": "A binding energy is the energy that takes one electron out of that atom's core shell, with the other electrons relaxed and the nuclei held, as in the main line of an X-ray photoelectron spectrum (XPS). It counts from the clean face's vacuum level, with the substrate's own lines held where they are on the clean face, as spectra are aligned in practice. A measured spectrum counts from the sample's Fermi level, and so lies several eV lower, so it's the distances between the lines here, the substrate's included, that compare with one. A shift is this line less the other, so that a positive one is a higher binding energy. Its initial-state part is the change in the depth of the shell's Kohn–Sham level without a hole, and its final-state part is the rest, which is negative where the hole is better screened. Satellites, multiplets and vibrations are left out.", "method": "Plane-wave PAW DFT in VASP 6.6.1, in r²SCAN, HSE06 and PBEsol, all on that one structure, with a cutoff of 450 eV, real-space projectors, Gaussian smearing of 0.05 eV, the Γ point, and the Coulomb kernel cut off across the vacuum. The PAW files are Al_GW, O, H and C. Each energy is the difference of two self-consistent total energies, with and without the hole (ΔSCF). The hole is spherical and has no spin, and the rest of the core is frozen. The runs have no spin. The electron leaves the slab. Our own classical correction turns the thin slab, with a hole in every cell, into a thick solid with one hole. It treats the hole as a charge in a layered dielectric (after Komsa and Pasquarello, Phys. Rev. Lett. 110, 095505, 2013), whose permittivity is the slab's own answer to a field in r²SCAN. With a hole the bands' fillings are held, with few or no empty bands, so VASP's warnings of too few bands and of their order are expected. The energy is minimised until a step gains under 3 meV, or for at most 16 steps (twice, if those still gain over 30), in PBEsol from the ground state's orbitals, and then in each other functional from the last one's. That aims at the state which grows out of the ground state, though where the hole pulls an empty level down, electrons can drift into it. Charges are Bader's, from critic2, and count the hole's own. They're only a rough guide to a shift, since a hole makes its atom's basin swell, and the border between two atoms of one element moves easily. So a species' gain of Bader electrons overstates what the hole draws from the slab, most of all where its atom is bonded to the surface. A bond here is a distance within about 0.4 Å of the sum of two covalent radii.", "scale": "The calculation gives only differences, so each functional is made to match one measured line of each element, which no shift depends on: Al 2p3/2 at 72.7 eV from the Fermi level in aluminium (as given by Preobrajenski et al., 2021), with HSE06 made to match r²SCAN on AlCl3 gas instead; O 1s at 539.9 eV in H2O gas (as given by Ozaki et al., 2016); C 1s at 290.84 eV in CH4 gas (as given by Wang and Chong, 2025). ", "known_errors": "Our lab check was on OH, water and small molecules on oxides, half of them on TiO₂. r²SCAN missed 14 measured shifts between two lines of one element in one sample by 0.30 eV on average, or 11% of their mean size (HSE06 by 0.31 eV and PBEsol by 0.29 eV), and by 1.1 at most, and had the right sign in 14 of the 14 of 0.2 eV or more. It missed 4 distances between lines of unlike elements by 0.34 eV on average, or 0.16% (HSE06 by 0.26 eV and PBEsol by 0.53 eV), and by 0.5 at most. That met our own marks. It had no case like this one, with such a species on this sort of substrate, so these values' errors may be larger. The scale of Al is set in a metallic crystal, and carries over to other materials less well. On such scales r²SCAN's binding energies of gases were off from measurements by -0.1 to +0.1 eV for Sn, -1.2 to -0.3 eV for Ti, -1.1 to -0.3 eV for Cr, +0.3 to +0.4 eV for Fe and +0.2 to +0.9 eV for Co (at most 0.3%), and no other element was tested. A distance between such a line and another element's has that error too, and shifts between like compounds should be surer. On the molecules by which we chose the PAW files, r²SCAN's shifts differed on average from those of all-electron PySCF, whose whole core relaxes, by 0.15 eV for Al (6%; 6 molecules; 0.09 eV in the final-state part alone), 0.03 eV for O (2%; 8 molecules; 0.05 eV in the final-state part alone) and 0.05 eV for C (1%; 10 molecules; 0.03 eV in the final-state part alone). In tests on a few insulators and semiconductors, a line moved by 0.03 eV on average and 0.16 at most with the holes twice as far apart, at the same coverage (21 holes, in PBEsol); by 0.03 eV on average and 0.10 at most with a thicker slab (9 holes, in PBEsol); by 0.01 eV on average and 0.08 at most with a finer k-mesh (15 holes, in PBEsol); by 0.03 eV on average and 0.13 at most with a cutoff of 600 eV and exact projectors (9 holes, in r²SCAN). Between our thin slabs of one compound, the distance of the substrate's own lines from each other varies by up to about 0.4 eV (0.7 in SrTiO₃). No shift of a surface species from a free molecule was checked against measurements, and such a one also has the error of the face's vacuum level. The lines are for this coverage, and include the field of the species in the other cells. In three PBEsol tests outside metals, a quarter of the coverage moved a line by 0.14 to 0.37 eV, or 14 to 27% of the species' change to the vacuum level. A line also depends on its structure: bonds 0.02 Å shorter moved one molecule's Hf 4f by 0.22 eV.", "substrate": {"about": "Its own lines are of a hole on one atom near the clean slab's middle, which is only 4 Å under its outermost atoms, moved by their initial-state shifts to the mean of that element's atoms there.", "binding_energy_eV": {"Al 2p3/2": {"r²SCAN": 77.52, "HSE06": 77.42, "PBEsol": 77.28}, "O 1s": {"r²SCAN": 534.24, "HSE06": 534.16, "PBEsol": 534.34}}, "standard_deviation_of_those_atoms'_levels_in_r²SCAN_eV": {"Al": 0.13, "O": 0.04}, "electronic_permittivity_in_the_slab's_middle_in_r²SCAN": 3.1, "change_of_the_vacuum_level_from_the_clean_face's_in_r²SCAN_eV": 0.13}, "lines": [{"line": "Al 2p3/2", "atom": "Al1", "which_is": "Al in Al(OiPr)3, bonded to 3 O, and to O of the surface", "atoms_like_it_with_itself": 1, "bond_lengths_ang": {"O": [1.73, 1.74, 1.74], "surface O": [1.83]}, "height_over_the_clean_face's_outermost_heavy_atom_ang": 1.9, "binding_energy_eV": {"r²SCAN": 78.23, "HSE06": 78.18, "PBEsol": 78.09}, "shifts": [{"from": "the substrate's own line", "eV": {"r²SCAN": 0.71, "HSE06": 0.76, "PBEsol": 0.81}, "initial-state_part_in_r²SCAN_eV": 0.36, "final-state_part_in_r²SCAN_eV": 0.35}, {"from": "free Al(OiPr)3's Al bonded to 3 O", "eV": {"r²SCAN": -1.62, "HSE06": -1.71, "PBEsol": -1.63}, "initial-state_part_in_r²SCAN_eV": -0.74, "final-state_part_in_r²SCAN_eV": -0.88}], "in_r²SCAN": {"bader_charge_without_and_with_the_hole_e": [2.48, 2.96], "species'_gain_of_bader_electrons_with_the_hole": 0.17, "correction_for_the_hole's_images_already_included_eV": 2.52}}, {"line": "O 1s", "atom": "O2", "which_is": "O in Al(OiPr)3, bonded to C and Al", "atoms_like_it_with_itself": 3, "bond_lengths_ang": {"C": [1.42], "Al": [1.73]}, "hydrogen_bonds": ["accepted from O, 1.88 Å from the H"], "height_over_the_clean_face's_outermost_heavy_atom_ang": 2.4, "binding_energy_eV": {"r²SCAN": 535.58, "HSE06": 535.51, "PBEsol": 535.7}, "shifts": [{"from": "the substrate's own line", "eV": {"r²SCAN": 1.34, "HSE06": 1.35, "PBEsol": 1.36}, "initial-state_part_in_r²SCAN_eV": 0.96, "final-state_part_in_r²SCAN_eV": 0.38}, {"from": "free Al(OiPr)3's O bonded to C and Al", "eV": {"r²SCAN": -1.35, "HSE06": -1.39, "PBEsol": -1.34}, "initial-state_part_in_r²SCAN_eV": -0.5, "final-state_part_in_r²SCAN_eV": -0.85}], "in_r²SCAN": {"bader_charge_without_and_with_the_hole_e": [-1.39, -0.79], "species'_gain_of_bader_electrons_with_the_hole": 0.11, "range_of_the_like_atoms'_initial-state_shifts_from_this_one_eV": [-0.18, 0.12], "correction_for_the_hole's_images_already_included_eV": 2.58}}, {"line": "C 1s", "atom": "C3", "which_is": "C in Al(OiPr)3, bonded to H, O and 2 C", "atoms_like_it_with_itself": 3, "bond_lengths_ang": {"H": [1.1], "O": [1.42], "C": [1.52, 1.52]}, "height_over_the_clean_face's_outermost_heavy_atom_ang": 3.5, "binding_energy_eV": {"r²SCAN": 290.86, "HSE06": 290.89, "PBEsol": 290.89}, "shifts": [{"from": "free Al(OiPr)3's C bonded to H, O and 2 C", "eV": {"r²SCAN": -1.06, "HSE06": -1.08, "PBEsol": -1.08}, "initial-state_part_in_r²SCAN_eV": -0.27, "final-state_part_in_r²SCAN_eV": -0.79}], "in_r²SCAN": {"bader_charge_without_and_with_the_hole_e": [0.6, -0.54], "species'_gain_of_bader_electrons_with_the_hole": 0.08, "range_of_the_like_atoms'_initial-state_shifts_from_this_one_eV": [-0.13, 0.07], "correction_for_the_hole's_images_already_included_eV": 2.65}}, {"line": "C 1s", "atom": "C4", "which_is": "C in Al(OiPr)3, bonded to 3 H and C", "atoms_like_it_with_itself": 6, "bond_lengths_ang": {"H": [1.09, 1.09, 1.09], "C": [1.52]}, "height_over_the_clean_face's_outermost_heavy_atom_ang": 3.5, "binding_energy_eV": {"r²SCAN": 289.22, "HSE06": 289.23, "PBEsol": 289.23}, "shifts": [{"from": "free Al(OiPr)3's C bonded to 3 H and C", "eV": {"r²SCAN": -1.05, "HSE06": -1.07, "PBEsol": -1.07}, "initial-state_part_in_r²SCAN_eV": -0.3, "final-state_part_in_r²SCAN_eV": -0.75}], "in_r²SCAN": {"bader_charge_without_and_with_the_hole_e": [0.0, -1.1], "species'_gain_of_bader_electrons_with_the_hole": 0.06, "range_of_the_like_atoms'_initial-state_shifts_from_this_one_eV": [-0.09, 0.06], "correction_for_the_hole's_images_already_included_eV": 2.66}}, {"line": "O 1s", "atom": "O5", "which_is": "surface O bonded to H and 2 Al, and to Al of the species", "atoms_like_it_with_itself": 1, "bond_lengths_ang": {"H": [0.99], "Al": [1.92, 2.17], "species Al": [1.83]}, "hydrogen_bonds": ["donated to O, 1.98 Å from the H", "donated to O, 2.05 Å from the H"], "height_over_the_clean_face's_outermost_heavy_atom_ang": 0.1, "binding_energy_eV": {"r²SCAN": 536.76, "HSE06": 536.69, "PBEsol": 536.7}, "shifts": [{"from": "the substrate's own line", "eV": {"r²SCAN": 2.52, "HSE06": 2.53, "PBEsol": 2.36}, "initial-state_part_in_r²SCAN_eV": 1.96, "final-state_part_in_r²SCAN_eV": 0.56}], "in_r²SCAN": {"bader_charge_without_and_with_the_hole_e": [-1.55, -0.94], "correction_for_the_hole's_images_already_included_eV": 2.35}}], "agreement_of_the_functionals": {"shifts_whose_sign_they_agree_on": 7, "shifts_whose_sign_they_disagree_on": 0, "their_mean_span": "0.07 eV, or 5% of the shifts' mean size"}, "clean_face's_top_atoms'_binding_energies_in_r²SCAN_eV": ["O bonded to H and 2 Al, 0.0 Å deep: 535.89", "Al bonded to 6 O, 0.9 Å deep: 77.47", "Al bonded to 6 O, 1.2 Å deep: 77.80", "O bonded to 4 Al, 2.2 Å deep: 534.48"], "structure": {"about": "In Å, with z along the outward normal. The atoms with lines are numbered, and the rest of the species and the slab's nearest atoms follow.", "cell_ang": [[12.576, 0.0, 0.0], [-6.288, 10.891, 0.0], [0.0, 0.0, 23.0]], "atoms": ["Al1 0.00 0.00 0.00", "O2 0.78 -1.48 0.45", "C3 1.58 -1.88 1.55", "C4 1.66 -3.40 1.55", "O5 0.01 -0.04 -1.83", "C -2.63 -1.80 1.45", "C -2.44 -0.29 1.51", "C -3.76 0.45 1.53", "O -1.69 0.15 0.39", "H -1.66 -2.31 1.44", "H -3.19 -2.16 2.32", "H -3.16 -2.08 0.54", "H -1.88 -0.04 2.43", "H -4.37 0.15 2.38", "H -3.59 1.53 1.59", "H -4.31 0.26 0.60", "C 0.87 3.74 1.21", "C 0.43 2.32 1.53", "C 1.01 1.82 2.84", "O 0.82 1.46 0.47", "H 0.38 4.10 0.31", "H 1.96 3.75 1.06", "H 0.63 4.41 2.04", "H -0.67 2.31 1.61", "H 0.69 2.45 3.68", "H 0.70 0.80 3.05", "H 2.10 1.84 2.80", "C 2.96 -1.25 1.45", "H 2.10 -3.74 0.61", "H 0.66 -3.84 1.62", "H 2.26 -3.76 2.38", "H 1.10 -1.55 2.49", "H 3.57 -1.51 2.32", "H 3.47 -1.60 0.55", "H 2.87 -0.16 1.41", "H 0.75 0.58 -2.07", "H -2.47 -0.26 -1.09", "H 1.09 2.42 -1.09", "H 1.81 -1.88 -1.07", "Al 0.30 -1.62 -2.87", "H -1.78 1.75 -1.05", "Al -1.57 0.49 -3.21", "H 2.12 4.76 -1.09", "H -0.42 -2.92 -1.08", "H 3.03 0.16 -1.07", "H -4.94 -1.45 -1.11", "H -2.97 -2.54 -1.91", "H -0.27 5.20 -1.90", "H 1.52 -4.10 -1.91", "O 4.37 -1.61 -1.93", "O -1.75 1.93 -1.99", "O -2.66 -0.48 -2.02", "O -1.03 4.60 -1.92", "O 1.40 -0.63 -4.08", "O -1.09 -1.10 -4.06", "O 1.83 -2.07 -2.02", "O 2.72 0.41 -1.95", "H -2.23 6.32 -1.12", "O 0.93 2.62 -2.02"]}, "run_times": ["the ground state of a slab in VASP, in PBEsol and then r²SCAN and then HSE06, with its answer to a field (188 atoms): 1,820 s on 16 vCPUs (Intel Xeon).", "a core hole of a slab in VASP, in PBEsol and then r²SCAN and then HSE06, 5 runs (188 atoms): 1,170 to 1,470 s each on 16 vCPUs (AMD EPYC, Intel Xeon)."]}